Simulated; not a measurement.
{"material": "amorphous SiO₂/largely crystalline HfO₂ with an oxide layer of 75% Al and 25% Nb", "family": "dipole layers between amorphous silica and largely crystalline hafnia", "design": {"dopant": "Nb", "codopant": "Al", "share": 75}, "added_cations_1e14_per_cm2": {"Al": 5.44, "Nb": 1.81}, "method": "Learned potentials made this structure. NEP89 quenched the two films, and PET-MAD relaxed them, and then, with every mass set to 25 u, melted the middle of the stack at 5000 K, held it at 3200 K for 4.5 ps, cooled it to 1400 K in 9 ps and then to 100 K, and relaxed it. r²SCAN at 500 eV (PAW, Γ point, dipole correction) then relaxed it for up to 12 steps, towards 0.12 eV/Å. Atoms tagged 0 stayed where the potentials put them, and those tagged 2 moved as one body. The undoped stacks' and crystalline oxides' values were calculated beforehand in the DFT code, with the same PAW files. A threshold shift is the vacuum step of a blank, which is the same stack with a layer of HfO₂, less this stack's.", "check_against_measurements": "This method missed its check: for six elements, differences between mean shifts were 0.32 V off, where 0.25 was allowed and predicting no change gives 0.44. That supports a large change's direction, and not its size. The other quantities are unchecked. Measured with Al alone, in other stacks: +40 mV for each 10¹⁴/cm² (Suarez-Segovia et al., IEEE Electron Device Letters), and +0.12 V for 0.56 nm of its oxide (Zheng et al., IEEE Transactions on Electron Devices, 2022). No measured shift was compared for Nb.", "limits": "There is no silicon channel, gate metal or fixed charge, and the layer was put at the interface by hand. The potentials have no explicit long-range electrostatics. PET-MAD's energies favour large dipoles more than r²SCAN's do, so it probably exaggerates differences between layers. The slab's free faces can set its gap. The melt's height is fixed by an assumed volume for each oxide, which the added thickness mostly repeats.", "note": "This is one small glass. Its step scatters from glass to glass by 0.6 to 1.2 V, depending on the layer, so only the mean of many is a prediction. A state's shares are as the DFT code divides it among the atoms, and another division would give other shares.", "zero_of_the_shifts": "The blank only adds HfO₂ to HfO₂, which should shift nothing, yet its vacuum step lies 0.26 ± 0.05 V from that of the stack with no layer, for an unknown cause. So the zero of these shifts is unsure by about that much, and those from the blank were mostly more negative than the measured ones.", "threshold_shift_of_all_cells_V": {"mean": 0.291, "standard_error": 0.074, "cells": 128, "mean_from_the_stack_with_no_layer": 0.556}, "r2SCAN": {"vacuum_step_hafnia_less_silica_eV": -0.993, "slab_gap_eV": 3.572, "highest_filled_state_shares": {"O": 0.95, "Si": 0.0, "Hf": 0.05, "Al": 0.0, "Nb": 0.0}, "lowest_empty_state_shares": {"O": 0.32, "Si": 0.0, "Hf": 0.07, "Al": 0.0, "Nb": 0.61}, "threshold_shift_V": -0.6, "largest_force_left_eV_per_angstrom": 0.392, "dopants": {"Al": {"effective_coordination_number": 4.07, "oxygen_bond_angstrom": 1.802, "share_of_its_oxygens_on_Si": 0.33, "share_of_its_oxygens_on_Hf": 0.57}, "Nb": {"effective_coordination_number": 5.0, "oxygen_bond_angstrom": 1.943, "share_of_its_oxygens_on_Si": 0.0, "share_of_its_oxygens_on_Hf": 0.82}}, "Si_O_Si_bridges": 44, "oxygens_on_one_Si": 8, "O_O_bonds": 0}, "structure_from_the_learned_potentials": {"cell_angstrom": [10.5, 10.5, 29.0], "elements": "O O O Si O O Si O O Si Si Si O O Si Si O Si O Si O Si Si Si O O Si O Si O O O Si Si O O Si O O Si O O Si O O O O O O O O O O Si O Si Si O O Si O O O O O O O O Si O O O O O O O Hf Hf Hf Hf Hf Hf O Hf O Hf O O O O Hf O Hf O O O Hf O O Hf O O O O O O Hf Hf O O O O Hf Hf O O O O O O O O O O Hf O O O O O Hf Hf Hf Hf O Hf O Hf O O O O O Hf O O O O Al Al O Al O O Al O O O Nb O Nb O Al O O Al", "tags": "1001000010000011101111011111001000101000010000101111001100011000011101012112222121111112122211222211221111112121212121112122212122112222121212211111111111111111111111", "positions_angstrom": [[8.952, 9.391, 13.824], [1.394, 6.51, 7.552], [8.62, 4.161, 5.295], [0.525, 6.876, 11.287], [8.257, 10.079, 8.835], [5.277, 7.773, 5.767], [3.845, 8.242, 6.335], [9.301, 0.424, 6.733], [4.94, 8.336, 10.257], [4.896, 7.31, 9.045], [1.675, 0.043, 8.921], [8.517, 4.153, 8.423], [9.757, 8.275, 7.466], [2.667, 0.768, 7.884], [8.088, 10.375, 10.385], [7.163, 4.886, 14.818], [6.102, 1.981, 12.187], [6.628, 7.547, 6.621], [4.254, 5.968, 9.767], [3.448, 1.006, 11.228], [6.519, 10.254, 10.668], [6.145, 6.839, 12.655], [4.367, 3.67, 6.338], [5.47, 9.318, 11.402], [8.907, 9.264, 11.181], [9.936, 5.589, 11.897], [8.385, 5.231, 11.272], [0.275, 8.059, 12.334], [2.022, 5.938, 6.17], [6.277, 7.185, 8.188], [6.106, 8.462, 12.624], [3.202, 4.806, 6.203], [3.911, 0.792, 6.873], [8.727, 9.536, 7.384], [6.508, 2.753, 9.692], [3.847, 7.892, 7.939], [9.876, 9.415, 12.476], [3.892, 2.138, 5.915], [4.679, 3.568, 7.927], [0.535, 7.675, 8.273], [0.061, 2.708, 6.464], [7.961, 3.773, 11.81], [7.195, 4.681, 5.965], [7.486, 8.92, 6.553], [1.434, 8.998, 8.517], [0.747, 5.16, 5.453], [6.579, 6.207, 14.054], [3.81, 9.864, 6.092], [0.058, 7.122, 9.755], [8.403, 1.376, 10.914], [4.644, 6.364, 12.304], [3.229, 1.839, 12.63], [7.202, 4.192, 7.503], [10.064, 4.243, 6.115], [7.308, 6.37, 11.601], [3.539, 5.782, 11.254], [5.148, 2.332, 8.856], [7.341, 6.294, 5.904], [0.371, 0.977, 8.719], [7.219, 2.457, 11.145], [2.231, 0.254, 10.434], [2.702, 7.331, 5.58], [9.688, 4.899, 7.566], [8.979, 2.593, 8.54], [5.714, 4.137, 5.487], [2.097, 6.562, 11.26], [4.141, 1.932, 10.085], [8.448, 5.09, 9.699], [9.943, 1.676, 7.588], [3.16, 4.338, 11.803], [5.21, 1.019, 7.869], [4.299, 10.28, 11.911], [9.993, 0.873, 23.705], [1.17, 4.263, 18.159], [9.942, 1.925, 19.77], [1.244, 3.266, 21.689], [2.996, 4.683, 22.17], [1.243, 2.021, 23.277], [8.249, 7.265, 23.28], [10.026, 5.657, 18.358], [6.495, 4.684, 22.17], [8.252, 3.039, 19.547], [4.239, 3.986, 17.683], [8.336, 8.262, 19.539], [10.253, 7.249, 19.592], [3.093, 0.308, 18.463], [6.558, 7.242, 19.758], [8.255, 8.515, 21.698], [6.411, 4.432, 19.856], [1.245, 5.794, 21.89], [9.996, 9.929, 22.183], [1.247, 8.515, 21.697], [1.258, 2.917, 19.598], [8.007, 9.599, 18.051], [9.999, 8.562, 23.66], [2.995, 8.564, 23.653], [8.245, 2.018, 23.275], [2.993, 3.316, 23.645], [8.331, 6.851, 17.98], [6.666, 5.734, 18.285], [9.994, 3.314, 23.65], [4.744, 0.545, 21.886], [1.216, 9.412, 18.099], [8.346, 4.366, 18.046], [6.703, 9.793, 20.144], [2.608, 7.208, 19.429], [4.577, 8.02, 19.609], [2.8, 5.598, 18.183], [4.746, 5.798, 21.882], [1.003, 6.473, 17.181], [6.492, 3.315, 23.641], [3.057, 4.436, 19.986], [2.993, 9.932, 22.179], [5.338, 1.996, 13.955], [3.0, 6.121, 23.698], [9.956, 4.456, 20.064], [8.247, 0.542, 21.891], [3.057, 1.877, 19.834], [1.331, 0.771, 14.725], [4.904, 1.436, 18.108], [2.994, 0.875, 23.701], [4.922, 9.498, 18.354], [1.242, 0.543, 21.892], [4.742, 3.271, 21.687], [6.494, 9.932, 22.178], [1.272, 1.403, 18.138], [6.496, 6.121, 23.697], [8.097, 1.511, 18.038], [8.25, 3.266, 21.689], [8.247, 5.794, 21.886], [8.37, 0.249, 15.106], [4.687, 3.043, 19.49], [4.743, 2.021, 23.271], [4.748, 7.268, 23.276], [9.995, 6.119, 23.702], [9.996, 4.681, 22.175], [6.394, 0.696, 14.984], [1.246, 7.266, 23.281], [9.168, 1.724, 14.259], [6.497, 8.563, 23.65], [2.912, 9.571, 20.077], [4.746, 8.52, 21.694], [6.492, 0.875, 23.699], [9.979, 0.37, 18.397], [1.101, 5.64, 14.264], [6.492, 3.489, 14.381], [0.196, 0.276, 12.368], [9.981, 9.676, 20.033], [0.266, 1.529, 13.562], [4.441, 4.527, 15.983], [3.25, 5.82, 16.094], [2.644, 3.442, 13.196], [9.942, 10.414, 16.392], [1.653, 8.301, 15.18], [1.231, 8.409, 19.731], [6.494, 1.899, 19.914], [8.768, 4.851, 14.592], [3.851, 3.46, 14.618], [1.426, 9.933, 15.984], [3.116, 10.444, 16.486], [6.507, 0.399, 18.641], [6.254, 5.092, 16.238], [1.716, 6.575, 15.552], [0.814, 3.227, 13.308], [4.736, 6.468, 18.284], [10.298, 4.723, 13.701]]}, "structure_after_r2SCAN": {"cell_angstrom": [10.5, 10.5, 29.0], "elements": "O O O Si O O Si O O Si Si Si O O Si Si O Si O Si O Si Si Si O O Si O Si O O O Si Si O O Si O O Si O O Si O O O O O O O O O O Si O Si Si O O Si O O O O O O O O Si O O O O O O O Hf Hf Hf Hf Hf Hf O Hf O Hf O O O O Hf O Hf O O O Hf O O Hf O O O O O O Hf Hf O O O O Hf Hf O O O O O O O O O O Hf O O O O O Hf Hf Hf Hf O Hf O Hf O O O O O Hf O O O O Al Al O Al O O Al O O O Nb O Nb O Al O O Al", "tags": "1001000010000011101111011111001000101000010000101111001100011000011101012112222121111112122211222211221111112121212121112122212122112222121212211111111111111111111111", "positions_angstrom": [[8.928, 9.378, 13.882], [1.394, 6.51, 7.552], [8.62, 4.161, 5.295], [0.514, 6.939, 11.278], [8.257, 10.079, 8.835], [5.277, 7.773, 5.767], [3.845, 8.242, 6.335], [9.301, 0.424, 6.733], [4.97, 8.364, 10.226], [4.896, 7.31, 9.045], [1.675, 0.043, 8.921], [8.517, 4.153, 8.423], [9.757, 8.275, 7.466], [2.667, 0.768, 7.884], [8.042, 10.435, 10.373], [7.276, 5.027, 14.733], [6.123, 2.05, 12.344], [6.628, 7.547, 6.621], [4.238, 5.987, 9.761], [3.423, 1.008, 11.202], [6.454, 10.372, 10.604], [6.156, 6.92, 12.539], [4.367, 3.67, 6.338], [5.461, 9.381, 11.352], [8.773, 9.31, 11.228], [9.911, 5.659, 11.852], [8.358, 5.286, 11.245], [0.217, 8.128, 12.294], [2.022, 5.938, 6.17], [6.277, 7.185, 8.188], [6.124, 8.539, 12.564], [3.202, 4.806, 6.203], [3.911, 0.792, 6.873], [8.727, 9.536, 7.384], [6.466, 2.781, 9.742], [3.847, 7.892, 7.939], [9.782, 9.456, 12.497], [3.892, 2.138, 5.915], [4.679, 3.568, 7.927], [0.535, 7.675, 8.273], [0.061, 2.708, 6.464], [7.89, 3.855, 11.826], [7.195, 4.681, 5.965], [7.486, 8.92, 6.553], [1.434, 8.998, 8.517], [0.747, 5.16, 5.453], [6.703, 6.286, 13.883], [3.81, 9.864, 6.092], [0.046, 7.135, 9.742], [8.358, 1.432, 10.93], [4.644, 6.425, 12.276], [3.209, 1.859, 12.559], [7.202, 4.192, 7.503], [10.064, 4.243, 6.115], [7.269, 6.447, 11.438], [3.52, 5.825, 11.246], [5.148, 2.332, 8.856], [7.341, 6.294, 5.904], [0.371, 0.977, 8.719], [7.169, 2.502, 11.207], [2.206, 0.241, 10.432], [2.702, 7.331, 5.58], [9.688, 4.899, 7.566], [8.979, 2.593, 8.54], [5.714, 4.137, 5.487], [2.09, 6.634, 11.265], [4.12, 1.92, 10.056], [8.468, 5.082, 9.689], [9.943, 1.676, 7.588], [3.148, 4.381, 11.772], [5.21, 1.019, 7.869], [4.27, 10.288, 11.887], [10.399, 1.406, 23.246], [1.558, 4.785, 17.713], [10.423, 2.495, 19.34], [1.65, 3.799, 21.23], [3.402, 5.216, 21.711], [1.649, 2.554, 22.818], [8.655, 7.798, 22.821], [10.457, 6.201, 17.963], [6.901, 5.217, 21.71], [8.686, 3.515, 19.102], [4.491, 4.369, 17.31], [8.702, 8.842, 19.032], [10.668, 7.839, 19.149], [3.516, 0.788, 18.0], [6.957, 7.814, 19.352], [8.661, 9.048, 21.238], [6.818, 4.944, 19.465], [1.651, 6.327, 21.431], [10.402, 10.462, 21.724], [1.653, 9.048, 21.238], [1.728, 3.466, 19.159], [8.046, 9.969, 17.307], [10.405, 9.094, 23.2], [3.401, 9.096, 23.194], [8.651, 2.551, 22.816], [3.399, 3.849, 23.186], [8.752, 7.377, 17.574], [7.09, 6.256, 17.945], [10.4, 3.847, 23.191], [5.15, 1.078, 21.427], [1.754, 9.926, 17.745], [8.786, 4.879, 17.655], [7.191, 10.384, 19.629], [3.026, 7.663, 19.042], [4.954, 8.5, 19.194], [3.229, 6.074, 17.725], [5.152, 6.331, 21.423], [1.473, 7.025, 16.799], [6.898, 3.848, 23.182], [3.441, 4.933, 19.557], [3.399, 10.464, 21.72], [5.286, 2.003, 14.086], [3.406, 6.654, 23.239], [10.386, 5.019, 19.635], [8.653, 1.074, 21.432], [3.482, 2.338, 19.418], [1.49, 1.022, 14.474], [5.267, 1.94, 17.611], [3.4, 1.408, 23.242], [5.271, 9.991, 17.95], [1.648, 1.076, 21.433], [5.148, 3.804, 21.227], [6.9, 10.465, 21.719], [1.748, 1.962, 17.658], [6.902, 6.654, 23.238], [8.617, 1.886, 17.621], [8.656, 3.799, 21.23], [8.653, 6.327, 21.427], [8.465, 0.217, 15.251], [5.088, 3.517, 19.072], [5.149, 2.554, 22.812], [5.154, 7.8, 22.817], [10.401, 6.652, 23.243], [10.402, 5.214, 21.715], [6.498, 0.885, 15.142], [1.652, 7.799, 22.822], [9.185, 1.738, 14.346], [6.903, 9.096, 23.191], [3.334, 10.061, 19.65], [5.152, 9.053, 21.235], [6.898, 1.408, 23.24], [10.538, 0.951, 17.956], [1.138, 5.838, 14.097], [6.224, 3.758, 14.539], [0.084, 0.324, 12.353], [10.27, 10.272, 19.529], [0.185, 1.633, 13.49], [4.699, 4.664, 15.566], [3.606, 6.085, 15.594], [2.622, 3.428, 13.126], [10.347, 10.465, 16.173], [2.1, 8.576, 14.683], [1.705, 8.867, 19.319], [6.904, 2.435, 19.357], [8.827, 4.853, 14.428], [3.763, 3.448, 14.535], [1.82, 10.142, 15.618], [3.512, 10.865, 15.986], [6.853, 0.889, 18.077], [6.564, 5.429, 16.14], [2.052, 6.857, 15.12], [0.782, 3.321, 13.198], [5.138, 6.948, 17.877], [10.375, 4.829, 13.604]]}, "run_times": ["melt and quench of 2 cells with the learned potential PET-MAD, 64 runs (166 atoms): 2,433 to 7,485 s each on 4 vCPUs (AMD EPYC, Intel Xeon).", "r²SCAN relaxation, 128 runs (166 atoms): 93 to 1,123 s each on 16 vCPUs (AMD EPYC, Intel Xeon).", "HSE06 single point, 4 runs (166 atoms): 483 to 681 s each on 16 vCPUs (AMD EPYC)."]}